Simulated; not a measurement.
{"formula": "NbV3O8", "space_group": "Cm", "property": "a calculation that gave no result", "of": {"calculation": "a search for hops corrected by DFT", "settings": {"ion": "O", "by": "vacancy", "directions": 1}}, "method": {"name": "a search for hops corrected by DFT, for the crystal as relaxed in r²SCAN+U (U = 1 eV on V)", "program": "UPET 0.3.1, and the DFT code"}, "notes": ["The remaining notes are on the crystal's structure and ground state.", "In our tests on oxides, the gap in r²SCAN with a U missed measured ones by 0.5 eV on average, and was about as often too wide as too narrow.", "r²SCAN+U can choose the wrong magnetic order, or give one to a crystal that really has none."], "caution": "Some of these results are doubtful; see the notes after them.", "structure": {"cell": {"a": 12.191, "b": 3.794, "c": 6.59, "beta": 106.45}, "sites": [["Nb", "2a", 0, 0, 0], ["V", "2a", 0.0998, 0, 0.5808], ["V", "2a", 0.2956, 0, 0.9725], ["V", "2a", 0.3963, 0, 0.5445], ["O", "2a", 0.0635, 0, 0.2816], ["O", "2a", 0.1352, 0, 0.9068], ["O", "2a", 0.2497, 0, 0.6453], ["O", "2a", 0.3332, 0, 0.2889], ["O", "2a", 0.4617, 0, 0.9357], ["O", "2a", 0.5569, 0, 0.5713], ["O", "2a", 0.8342, 0, 0.9837], ["O", "2a", 0.9371, 0, 0.6283]], "relaxed_in": "r²SCAN+U (U = 1 eV on V)", "starting_structure": "a calculated one from the Materials Project"}, "ground_state": {"method": "r²SCAN+U", "program": "dft", "energy_above_hull_meV_per_atom": 30, "magnetic_order": "antiferromagnetic"}, "notes_on_the_results": {"notes": ["Those differ slightly, which adds to the error of any difference between the runs, and can by itself fail a check.", "No barrier is given for O by vacancies, since what the learned potential takes for a saddle is, in DFT, lower than the place that it leads from, so the true saddle wasn't found. The search ran in the learned potential PET-OMat, in a supercell of 72 atoms that repeats every 9.5 Å, with the crystal's lattice held. The vacancy is made by removing O²⁻, against a uniform background charge. In PET-OMat the perfect supercell is slightly unstable: relaxed from small random shifts, its atoms end up to 0.09 Å from their sites, and its energy falls by 0.6 meV per atom, or 0.04 eV in all. The hops are those of the distorted supercell, with one of each kind standing for the rest. As the potential relaxes it in this supercell, without DFT, the vacancy is lowest at O4. It is 0.29 eV higher at O6, 0.64 eV higher at O8, 0.65 eV higher at O3 and 0.66 eV higher at O1. In r²SCAN+U, O6 is the lowest, and O4 is 0.58 eV higher and O8 is 0.97 eV higher. Energies are counted from the vacancy's lowest form, and the potential's values, in the same supercell, are in brackets. Those values and all of the potential's other figures below come from structures that the potential relaxed and DFT didn't. The potential's figures are counted from its own lowest form, which it puts 0.29 eV below the one that is lowest in r²SCAN+U. The vacancy's hops calculated in r²SCAN+U are one from O6 to O8, of 2.49 Å, with its saddle at 0.76 eV (0.83); one from O4 to O7, of 2.77 Å, at 1.56 eV (1.01). The potential's own energies, on structures that it relaxed and DFT didn't, give 0.83 eV in this supercell. Taken as they stand, DFT's give a path along b at 0.97 eV. That figure fails a check, so it may be far off, and doesn't count as a value. In the supercell the potential has 0.83 eV for the saddle that limits its own easiest path, and on the same structures, with no atom moved, a second potential, MACE-MPA-0, has 0.58 eV."]}, "run_times": {"this_calculation": ["The learned potential PET-OMat, relaxations and nudged elastic bands for a vacancy's hops, then single points of the smaller cell in MACE-MPA-0 (71 atoms, at least 29 paths, minima and saddles relaxed again with 287 atoms): 72 min on 16 vCPUs (AMD EPYC).", "The learned potential PET-OMat, finite-difference Hessian to precondition DFT's steps, 5 runs (71 atoms): 53 to 58 s each on 4 vCPUs (AMD EPYC), summing to 4.7 min.", "r²SCAN+U single point, 24 runs (71 atoms, 1 k-point, spin-polarised, charged cell): 35 s to 3.1 min each on 4 vCPUs (AMD EPYC), summing to 40 min.", "r²SCAN+U single point, with its SCF unconverged, 3 runs (71 atoms, 1 k-point, spin-polarised, charged cell): 8.3 to 9.5 min each on 4 vCPUs (AMD EPYC), summing to 27 min.", "r²SCAN+U single point, 4 runs (71 atoms, 1 k-point, spin-polarised, charged cell): 3.5 to 8.0 min each on 16 vCPUs (AMD EPYC), summing to 23 min.", "r²SCAN+U single point, 9 runs (71 atoms, 1 k-point, spin-polarised, charged cell): 4.3 to 6.5 min each on 4 vCPUs (AMD EPYC), summing to 48 min.", "Together these used 33 vCPU-hours."]}}